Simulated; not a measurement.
{"formula": "SrCuZn2Ga", "space_group": "Imm2", "property": "orbital make-up of the electronic states", "method": {"name": "r²SCAN, with Löwdin's projections of the states", "program": "our DFT code", "known_error": "In our tests on 61 crystals, our DFT code and VASP agreed within 0.05 eV on a centre and 1 point on a share nine times in ten, but another choice of orbitals often changes a share by 10 to 60% of itself, and typically moves a centre by 0.1 eV, or by 0.3 for an early metal's d and 0.7 for a metal's p."}, "notes": ["Our DFT code projects the states on free atoms' orbitals, made orthogonal by Löwdin's method, and our own script averages over energy, so counts and shares are approximate.", "A shell's centre is the mean energy of the middle 80% of its filled states, over all its element's atoms, and its marks are the means around their 10% and 90% points. Its count includes its share of the bonds, so a formally empty shell has one too.", "In our tests against measurement (in arXiv:1505.05245 and arXiv:2007.11150), r²SCAN put the d states of Zn and Cd 1.6 to 3.2 eV too high.", "Energies are from the Fermi level, and states are counted down to −12 eV, or −17 for Zn 3d, Ga 4s and Ga 4p. A shell may have gaps between its marks, so its centre is a mean and needn't be a level. Weight in a distant band can pull a mark far out, and the centre too.", "Densities of states are of both spins, and are converged to about 5%, except beside narrow peaks and in dips. Those at the Fermi level are averaged over about 0.1 eV, so beside a steep edge they take in its tail.", "The rest of the states lies in shells that aren't named, such as most elements' outer s, or in no orbital, as between the atoms. Most metals' empty p shells aren't projected on, so their neighbours' counts and shares take in part of that weight.", "The empty d shell of Sr is projected on for the shares, and not for the counts.", "The d shell of Sr is wide enough to take in part of the neighbours' states, so its weight at the Fermi level can be too high."], "values": {"filled_shells": {"Cu 3d": {"electrons_per_atom": 9.8, "centre_eV": -3.1, "lower_mark_eV": -3.7, "upper_mark_eV": -2.5}, "Zn 3d": {"electrons_per_atom": 10.0, "centre_eV": -7.39, "lower_mark_eV": -7.7, "upper_mark_eV": -7.1}, "Ga 4s": {"electrons_per_atom": 1.6, "centre_eV": -6.14, "lower_mark_eV": -8.6, "upper_mark_eV": -2.0}, "Ga 4p": {"electrons_per_atom": 3.2, "centre_eV": -2.43, "lower_mark_eV": -6.2, "upper_mark_eV": -0.4}}, "states_at_the_fermi_level_per_eV_per_atom": 0.48, "mean_states_per_eV_per_atom_in_ranges_from_the_fermi_level": {"−1.5 to 0 eV": 0.44, "−0.3 to 0 eV": 0.49, "0 to 0.3 eV": 0.45, "0 to 1.5 eV": 0.37}, "shares_at_the_fermi_level_percent": {"Sr 4d": 34, "Ga 4p": 25, "Cu 3d": 4, "Ga 4s": 2, "Zn 3d": 1, "the rest": 34}, "states_at_the_fermi_level_per_eV_per_atom_of_its_element": {"Sr 4d": 0.81, "Cu 3d": 0.097, "Zn 3d": 0.01, "Ga 4s": 0.045, "Ga 4p": 0.6}}, "structure": {"cell": {"a": 4.288, "b": 4.296, "c": 10.532}, "sites": [["Sr", "2a", 0, 0, 0], ["Cu", "2a", 0, 0, 0.3748], ["Zn", "2a", 0, 0, 0.6157], ["Zn", "2b", 0, 0.5, 0.2538], ["Ga", "2b", 0, 0.5, 0.756]], "relaxed_in": "r²SCAN", "starting_structure": "a calculated one from the Alexandria database"}, "ground_state": {"method": "r²SCAN", "program": "our DFT code", "energy_above_hull_meV_per_atom": 67, "magnetic_order": "none"}, "notes_on_the_results": {"notes": ["Within 1.5 eV of the Fermi level the density of states, per eV and atom and averaged over about 0.1 eV, is highest (0.50) at −0.15 eV. Within 1.5 eV of the Fermi level it is lowest (0.27) at +1.40 eV."]}, "run_times": {"this_property": ["Our DFT code, r²SCAN single point with density of states, 2 runs (5 atoms, 9×9×9 k-mesh, 17×17×17 k-mesh for the density of states): 28 to 33 s each on 16 vCPUs (AMD EPYC).", "Of these, the runs added for the analysis of the shells (methods run: r²SCAN) used 8.8 vCPU-minutes.", "Of these, the runs added for the analysis of the Fermi level (methods run: r²SCAN) used 7.5 vCPU-minutes.", "A calculation may also rest on runs that weren't added for it."]}}